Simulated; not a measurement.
{"series": "Guests put into the same voids of amorphous TiN, in which only the guest changes", "guest": "W", "host": "amorphous TiN", "what": "One extra W atom, put in turn into each cell's roomiest void and the roomiest that lies 4.5 Å or more from that, and the lowest way that was found out of the place in which it comes to rest. That can be the site of a host atom, which it has pushed away. These are single hops, often uphill or with neighbours moving too, and not a path across the film.", "method": "Plane-wave PAW DFT in our DFT code, in neutral cells at the host's own lattice, with a Gaussian smearing of 0.1 eV and no vibrational terms. r²SCAN relaxed the atoms to about 0.025 eV/Å, and ran climbing-image elastic bands to 0.06, at the one k-point (¼, ¼, ¼) and without the program's default test that a top has only one unstable direction. Its energies are single points with a search for lower electronic states, on a shifted 2×2×2 mesh, with a smooth cutoff centred on 510 eV, and are extrapolated to no smearing. PBEsol and RPBE have the same structures, scaled to the host's volume in that functional, with no relaxation or search of their own, so a very low barrier can come out negative. They start from r²SCAN's state, or for a foreign guest from V to Ni afresh, with a moment on it.", "search": "The learned potential PET-MAD-S 1.6 let the guest fall, up to six times, to any lower state that it found within 2 Å or behind a barrier under 0.3 eV. It then pulled it in up to 16 directions until it rested in a well 2 Å or more away, and relaxed up to six of those paths. r²SCAN ran up to four of the lowest. From r²SCAN's start, another learned potential then made bands to up to 32 points around the guest, and r²SCAN ran up to three of the lowest. Where r²SCAN met a lower start, both searches proposed again from there, for up to six rounds in all. r²SCAN's lowest band from the last start that moves the guest 1.8 Å or more is given, with any that ends in a well preferred. In 1 of the voids a like guest's result pointed to a much lower path or site, so its path, or its whole structure with this guest in its place, was tried too, with more rounds from any lower start. ", "definitions": "The solution energy is the cell's with the guest, less the host's and that of an atom of the guest's element. Where the host relaxed to a lower state once the guest was taken out, that state is the reference (host_settled_by_eV). The barrier is the path's top over its start, and the top over the element is the sum of those two. Any settling of the glass along the path counts in its top and end. Where the guest's resting place includes the chief moves of a still lower state, which the same cell reached once a guest was taken out in another run, that one is the reference (host_settled_in_another_run_by_eV). An element's reference is its crystal, relaxed in each functional: body-centred cubic W. A rate is (kT/h) exp(−barrier/kT), with that prefactor assumed, for a guest that is already at the start. It ignores the hop back, and so is no rate of diffusion. Neighbours lie within 0.45 Å of the sum of the two covalent radii. Charges and volumes are Bader's, and are null where the program warned of unstable basins at or beside the guest, and for Be, whose charges proved erratic. Moments are Hirshfeld's, and in a host that is otherwise no magnet a small one on the cell alone may be an artefact. atoms_near lists those within 3.6 Å of the guest, by their x, y and z from it in Å. band is at the one k-point, and gives each image's distance of the guest from its start in Å, and its energy in eV. Of the other bands, an unfinished one was usually stopped as too high, so its top is no saddle, and one to no well ends under 0.05 eV below its top. band's_warnings are the program's own codes. estimated_change_at_a_relaxed_volume_eV comes from the pressures and the bulk modulus, and isn't included in any value.", "lab_check": "This missed its check. It rests on three loose measurements of Cu's activation energy, with a mark of 25% on average. The last probably includes the energy of solution, and our mean top over the element is 58% under it. We found no value that we could use for amorphous Ta–N, Ta–Si–N, Ti–Si–N, W–N or a carbide. In 32 scored cases in metallic glasses the same barrier was on average 53% off, and too low in all. So these single hops' barriers and rates shouldn't be taken for those of long-range diffusion. No solution energy was checked.", "known_errors": "Sites differ, so in nitrides and carbides a case's mean solution energy has a standard error of about 0.24 eV (34% of its typical size), and its mean barrier one of 0.23 eV (18%). In other hosts those are 0.16 eV (26%) and 0.18 eV (16%). A missed path leaves a barrier too high, and a missed site leaves a solution energy too high and usually its barrier too low. A settling of the glass that no run exposed counts as binding, and leaves a solution energy too low. The later rounds of the search lowered the first round's top by over 0.1 eV in 161 of 791 voids. In 5% of hops the motion across the top is chiefly the host's, so the barrier of the guest's own step may differ. In 15 cases, a search twice as hard from another seed moved 90 solution energies by a mean of 0.24 eV (31% of their mean size): 22 down and 14 up by over 0.1 eV, and at worst by 2.0. It moved 88 barriers by a mean of 0.29 eV (22% of their mean size): 22 down and 24 up by over 0.1 eV, and at worst by 2.5. It moved those 15 cases' mean barriers by a mean of 0.16 eV (12% of their mean size). Going from the one k-point to the mesh moved 1309 barriers of voids and vacancies by a mean of 0.05 eV (5% of their mean size), and a 3×3×3 mesh then moved 16 voids' barriers by a mean of 0.02 eV (1% of their mean size). VASP's r²SCAN, on the same structures, differed from 23 barriers by a mean of 0.005 eV (0.5% of their mean size). The test of a top's order left 13 voids' barriers unchanged, 12 of them in metallic glasses. Three more, in trial cells of nitrides, gave no comparison, as the repeat found a lower start. No larger cell was tried.", "the_host": {"cells": "2 periodic cells with no surface, chosen from four or five for a low energy and no strong Bragg peak, though so small a cell can be partly ordered or demixed. Learned potentials quenched them from the melt (PET-MAD-S 1.6 at about 700 and 2000 K/ps), with springs to keep hot anions from pairing. The learned PET-MAD-S 1.6 annealed each briefly and kept whichever of 340 or more local disturbances, swaps of unlike atoms among them, lowered it, and r²SCAN relaxed it to about zero stress. Such a glass can still settle further, and a deposited film can be more porous, less pure or crystalline.", "atoms_in_a_cell": {"N": 60, "Ti": 60}, "in_r²SCAN_without_spin": {"density_g_cm3": 4.77, "one_cell's_rough_bulk_modulus_GPa": 200, "states_at_the_Fermi_level_per_eV_and_atom": 0.4, "mean_Bader_charges_e": {"N": -1.73, "Ti": 1.73}}}, "over_the_voids": {"solution_energy_eV": {"count": 4, "mean": {"r²SCAN": 1.52, "PBEsol": 0.93, "RPBE": 1.48}, "r²SCAN's_range": [0.49, 2.74], "r²SCAN's_standard_error": 0.48, "methods'_agreement_beyond_0.05_eV": {"on_each_member's_sign": {"agree": 4, "disagree": 0}, "on_each_pair's_order": {"agree": 6, "disagree": 0}}}, "barrier_eV": {"count": 4, "mean": {"r²SCAN": 2.36, "PBEsol": 2.38, "RPBE": 2.17}, "r²SCAN's_range": [1.62, 3.11], "r²SCAN's_standard_error": 0.34, "methods'_agreement_beyond_0.05_eV": {"on_each_member's_sign": {"agree": 4, "disagree": 0}, "on_each_pair's_order": {"agree": 6, "disagree": 0}}}, "top_over_the_element_eV": {"count": 4, "mean": {"r²SCAN": 3.88, "PBEsol": 3.31, "RPBE": 3.66}, "r²SCAN's_range": [3.6, 4.36], "r²SCAN's_standard_error": 0.17, "methods'_agreement_beyond_0.05_eV": {"on_each_member's_sign": {"agree": 4, "disagree": 0}, "on_each_pair's_order": {"agree": 5, "disagree": 1}}}}, "voids": [{"cell": 1, "solution_energy_eV": {"r²SCAN": 1.13, "PBEsol": 0.68, "RPBE": 1.06}, "barrier_eV": {"r²SCAN": 2.75, "PBEsol": 2.71, "RPBE": 2.59}, "top_over_the_element_eV": {"r²SCAN": 3.88, "PBEsol": 3.4, "RPBE": 3.66}, "end_over_start_eV": {"r²SCAN": 2.6, "PBEsol": 2.58, "RPBE": 2.39}, "log10_of_the_hop's_rate_per_s": {"100 °C": {"r²SCAN": -24.2, "PBEsol": -23.8, "RPBE": -22.1, "spread": 2.1}, "400 °C": {"r²SCAN": -7.4, "PBEsol": -7.2, "RPBE": -6.3, "spread": 1.1}}, "in_r²SCAN": {"start's_distance_from_the_void_Å": 0.6, "at_the_start": {"neighbours": {"N": {"count": 4, "shortest_Å": 2.01, "mean_Å": 2.11}, "Ti": {"count": 10, "shortest_Å": 2.52, "mean_Å": 2.92}}, "charge_e": 0.55, "volume_Å³": 16.7, "moment_μB": 0.0, "atoms_near": "N -0.37 -1.97 0.22; N 1.49 0.04 -1.44; N -1.78 0.34 1.15; N -1.54 0.61 -1.48; Ti -1.29 2.16 0.09; Ti -1.79 -1.58 -1.23; Ti 1.16 -2.00 -1.37; Ti 1.38 1.63 1.78; Ti 2.77 -0.28 0.29; Ti -1.41 -1.51 2.02; Ti 1.55 2.17 -1.29; Ti 1.28 -2.43 1.49; N -0.57 -1.69 -2.85; Ti -1.31 1.25 2.84; N 2.91 1.70 0.27; Ti -3.36 0.54 -0.33; N -0.57 2.92 1.90; N 2.66 0.18 2.35"}, "host_atoms_displaced_over_1_Å_at_the_start": {}, "rise_in_the_cell's_pressure_on_insertion_GPa": 1.81, "estimated_change_at_a_relaxed_volume_eV": {"solution_energy": -0.06, "barrier": -0.03}, "at_the_top": {"neighbours": {"N": {"count": 4, "shortest_Å": 1.98, "mean_Å": 2.08}, "Ti": {"count": 9, "shortest_Å": 2.47, "mean_Å": 2.88}}, "charge_e": 0.98, "volume_Å³": 14.3, "moment_μB": 0.0, "cell's_moment_μB": 0.2, "atoms_near": "N 1.80 -0.50 0.65; N 0.78 1.25 -1.41; N -1.88 0.80 -0.11; N -0.41 -2.06 -0.80; Ti 1.13 -0.80 -2.05; Ti -1.01 1.55 1.87; Ti -1.73 -0.72 -1.84; Ti 1.91 1.67 0.73; Ti -1.07 2.36 -1.16; Ti 1.31 -2.49 0.55; Ti -1.64 -2.18 1.12; N -0.08 2.94 0.78; N -1.56 -0.30 2.66; N 0.04 -2.48 2.19; Ti -3.16 0.01 1.31; Ti 3.40 -0.48 -0.66"}, "moving_most_across_the_top": "the guest", "at_the_end": {"neighbours": {"N": {"count": 4, "shortest_Å": 1.95, "mean_Å": 2.04}, "Ti": {"count": 9, "shortest_Å": 2.4, "mean_Å": 2.86}}, "charge_e": 0.99, "volume_Å³": 13.8, "moment_μB": 0.0, "cell's_moment_μB": 0.2}, "jump_Å": 2.1, "neighbours_left_behind": 8, "other_atoms_that_moved_over_1_Å": [], "band": [[0.0, 0.0], [0.2, 0.23], [0.7, 0.86], [1.0, 1.28], [1.5, 2.28], [1.9, 2.84], [2.1, 2.7]], "other_bands'_tops_eV": ["2.84", "2.85", "2.86", "5.34 (unfinished)"], "moved_with_spin": false, "rise_in_the_cell's_pressure_from_start_to_top_GPa": 0.38}}, {"cell": 1, "solution_energy_eV": {"r²SCAN": 2.74, "PBEsol": 2.12, "RPBE": 2.63}, "barrier_eV": {"r²SCAN": 1.62, "PBEsol": 1.55, "RPBE": 1.48}, "top_over_the_element_eV": {"r²SCAN": 4.36, "PBEsol": 3.68, "RPBE": 4.11}, "end_over_start_eV": {"r²SCAN": 0.37, "PBEsol": 0.42, "RPBE": 0.3}, "log10_of_the_hop's_rate_per_s": {"100 °C": {"r²SCAN": -9.0, "PBEsol": -8.1, "RPBE": -7.1, "spread": 1.9}, "400 °C": {"r²SCAN": 1.0, "PBEsol": 1.5, "RPBE": 2.1, "spread": 1.1}}, "in_r²SCAN": {"start's_distance_from_the_void_Å": 1.1, "at_the_start": {"neighbours": {"N": {"count": 5, "shortest_Å": 2.01, "mean_Å": 2.13}, "Ti": {"count": 8, "shortest_Å": 2.57, "mean_Å": 2.81}}, "charge_e": 1.25, "volume_Å³": 13.4, "moment_μB": 0.0, "atoms_near": "N -0.31 -1.98 -0.15; N 1.85 0.12 -0.94; N -1.31 0.69 -1.46; N -1.59 0.12 1.36; N 0.55 2.25 0.66; Ti 0.45 0.58 -2.47; Ti -0.05 -0.55 2.52; Ti 1.23 -1.92 -1.50; Ti -1.65 -1.32 -1.78; Ti 2.31 1.11 1.07; Ti -1.16 2.13 1.67; Ti -2.95 0.69 -0.25; Ti -0.88 2.72 -1.20; N 1.91 -0.47 2.59; N 0.05 -1.39 -3.07; N 0.91 2.58 -2.31"}, "host_atoms_displaced_over_1_Å_at_the_start": {"Ti": 1}, "rise_in_the_cell's_pressure_on_insertion_GPa": 1.56, "estimated_change_at_a_relaxed_volume_eV": {"solution_energy": -0.05, "barrier": -0.02}, "at_the_top": {"neighbours": {"N": {"count": 5, "shortest_Å": 1.99, "mean_Å": 2.18}, "Ti": {"count": 10, "shortest_Å": 2.53, "mean_Å": 3.08}}, "charge_e": 1.11, "volume_Å³": 15.7, "moment_μB": 0.0, "atoms_near": "N -1.41 0.91 -1.07; N 1.94 0.48 0.48; N 0.08 -2.03 0.69; N -1.11 0.04 1.92; N -0.13 -1.15 -2.19; Ti 1.29 -1.01 1.93; Ti 0.17 0.93 -2.50; Ti -2.00 -1.17 -1.42; Ti -1.68 -1.78 1.44; Ti -2.66 0.85 0.52; Ti -0.89 2.86 -0.70; Ti 2.62 1.83 -0.88; N -3.26 -1.13 0.24; N 0.69 2.77 -2.13; Ti 1.72 -3.13 0.20"}, "moving_most_across_the_top": "the guest", "at_the_end": {"neighbours": {"N": {"count": 4, "shortest_Å": 1.95, "mean_Å": 2.08}, "Ti": {"count": 10, "shortest_Å": 2.6, "mean_Å": 3.06}}, "charge_e": 0.91, "volume_Å³": 17.5, "moment_μB": 0.0}, "jump_Å": 2.86, "neighbours_left_behind": 7, "other_atoms_that_moved_over_1_Å": ["Ti 2.7", "Ti 2.4"], "band": [[0.0, 0.0], [0.7, 0.27], [0.9, 0.58], [1.1, 0.56], [1.1, 0.32], [1.6, 1.42], [2.4, 1.64], [3.2, 0.91], [3.2, 0.94], [3.1, 0.56], [2.9, 0.31]], "other_bands'_tops_eV": ["2.12", "2.12 (unfinished)", "2.45 (unfinished)", "2.56 (unfinished)", "2.72 (unfinished)"], "moved_with_spin": false, "rise_in_the_cell's_pressure_from_start_to_top_GPa": 0.32}}, {"cell": 2, "doubts": ["Some of these results are doubtful; see the notes after them."], "solution_energy_eV": {"r²SCAN": 0.49, "PBEsol": 0.05, "RPBE": 0.72}, "barrier_eV": {"r²SCAN": 3.11, "PBEsol": 3.0, "RPBE": 2.76}, "top_over_the_element_eV": {"r²SCAN": 3.6, "PBEsol": 3.05, "RPBE": 3.47}, "end_over_start_eV": {"r²SCAN": 2.0, "PBEsol": 1.65, "RPBE": 1.75}, "log10_of_the_hop's_rate_per_s": {"100 °C": {"r²SCAN": -29.1, "PBEsol": -27.6, "RPBE": -24.3, "spread": 4.8}, "400 °C": {"r²SCAN": -10.1, "PBEsol": -9.3, "RPBE": -7.5, "spread": 2.6}}, "host_settled_by_eV": {"r²SCAN": 0.33}, "in_r²SCAN": {"start's_distance_from_the_void_Å": 0.5, "at_the_start": {"neighbours": {"N": {"count": 4, "shortest_Å": 2.02, "mean_Å": 2.14}, "Ti": {"count": 11, "shortest_Å": 2.68, "mean_Å": 3.02}}, "charge_e": 0.54, "volume_Å³": 17.6, "moment_μB": 0.0, "atoms_near": "N 1.93 -0.10 -0.56; N 0.33 1.91 0.92; N -1.56 -1.48 0.29; N -0.43 -0.85 -2.03; Ti -1.63 2.11 -0.27; Ti -0.66 -1.79 1.95; Ti -2.39 -0.58 -1.35; Ti -0.57 1.18 2.61; Ti -0.56 1.15 -2.63; Ti 1.41 -1.70 -1.95; Ti 2.38 -1.90 0.57; Ti -2.79 0.05 1.39; Ti 1.30 2.87 -0.49; Ti 2.94 0.83 0.97; N 0.88 -3.11 -0.47; N -0.38 2.99 -1.57; N -1.72 -0.50 3.00; N -2.63 1.32 -1.99; N -2.41 1.92 1.82; N 1.23 -2.41 2.35"}, "host_atoms_displaced_over_1_Å_at_the_start": {}, "rise_in_the_cell's_pressure_on_insertion_GPa": -0.06, "estimated_change_at_a_relaxed_volume_eV": {"solution_energy": 0.0, "barrier": -0.09}, "at_the_top": {"neighbours": {"N": {"count": 4, "shortest_Å": 2.02, "mean_Å": 2.19}, "Ti": {"count": 7, "shortest_Å": 2.48, "mean_Å": 2.78}}, "charge_e": 0.57, "volume_Å³": 18.4, "moment_μB": 0.0, "atoms_near": "N 0.33 1.37 -1.45; N -0.47 -0.90 1.75; N -0.81 -1.59 -1.11; Ti 2.20 0.28 -1.12; N 2.40 0.52 0.90; Ti -0.20 -0.29 -2.65; Ti 0.95 2.48 0.29; Ti -2.42 -0.61 0.98; Ti 0.01 -2.66 0.49; Ti 0.43 0.78 2.68; N 1.96 -0.87 -2.66; Ti 2.94 -1.38 1.15; N -3.41 -0.18 -0.60"}, "moving_most_across_the_top": "the guest", "at_the_end": {"neighbours": {"N": {"count": 4, "shortest_Å": 1.99, "mean_Å": 2.09}, "Ti": {"count": 9, "shortest_Å": 2.56, "mean_Å": 3.0}}, "charge_e": 0.92, "volume_Å³": 16.8, "moment_μB": 0.0}, "jump_Å": 3.01, "neighbours_left_behind": 10, "other_atoms_that_moved_over_1_Å": ["Ti 3.0", "Ti 1.1", "Ti 1.1"], "band": [[0.0, 0.0], [0.1, 0.56], [0.9, 1.46], [1.0, 1.85], [1.0, 2.19], [1.1, 2.79], [1.2, 2.3], [1.8, 2.47], [2.3, 3.16], [3.0, 2.76], [3.0, 2.09]], "other_bands'_tops_eV": ["3.49 (unfinished)", "3.89 (unfinished)", "3.92 (unfinished)"], "moved_with_spin": false, "rise_in_the_cell's_pressure_from_start_to_top_GPa": 1.41}, "notes_on_the_results": {"doubts": ["The host settled by 0.3 eV around this guest, so its cell is no longer quite the one that other guests met."]}}, {"cell": 2, "solution_energy_eV": {"r²SCAN": 1.72, "PBEsol": 0.87, "RPBE": 1.53}, "barrier_eV": {"r²SCAN": 1.96, "PBEsol": 2.26, "RPBE": 1.86}, "top_over_the_element_eV": {"r²SCAN": 3.68, "PBEsol": 3.13, "RPBE": 3.38}, "end_over_start_eV": {"r²SCAN": 1.19, "PBEsol": 1.42, "RPBE": 1.17}, "log10_of_the_hop's_rate_per_s": {"100 °C": {"r²SCAN": -13.6, "PBEsol": -17.6, "RPBE": -12.2, "spread": 5.4}, "400 °C": {"r²SCAN": -1.5, "PBEsol": -3.8, "RPBE": -0.7, "spread": 3.1}}, "host_settled_in_another_run_by_eV": {"r²SCAN": 0.33}, "in_r²SCAN": {"start's_distance_from_the_void_Å": 0.4, "at_the_start": {"neighbours": {"N": {"count": 5, "shortest_Å": 2.0, "mean_Å": 2.12}, "Ti": {"count": 10, "shortest_Å": 2.58, "mean_Å": 3.0}}, "charge_e": 1.39, "volume_Å³": 14.4, "moment_μB": 0.0, "atoms_near": "N 0.38 -1.93 0.35; N -0.79 1.81 -0.70; N 0.96 1.18 1.50; N 1.69 0.28 -1.34; N -1.07 -0.38 1.89; Ti 1.23 -0.93 2.07; Ti 2.04 -1.63 -0.65; Ti -1.61 0.72 -2.12; Ti -1.34 -2.19 1.14; Ti 0.37 2.76 0.49; N -0.99 -1.34 -2.29; Ti 2.63 1.02 0.40; Ti -0.57 1.31 2.85; Ti 0.73 -0.25 -3.18; Ti 1.71 2.24 -2.01; N -1.24 2.75 1.76; Ti -2.47 2.52 0.06"}, "host_atoms_displaced_over_1_Å_at_the_start": {"N": 1, "Ti": 2}, "rise_in_the_cell's_pressure_on_insertion_GPa": 2.53, "estimated_change_at_a_relaxed_volume_eV": {"solution_energy": -0.23, "barrier": -0.16}, "at_the_top": {"neighbours": {"N": {"count": 4, "shortest_Å": 2.01, "mean_Å": 2.15}, "Ti": {"count": 10, "shortest_Å": 2.57, "mean_Å": 3.15}}, "charge_e": 0.94, "volume_Å³": 17.4, "moment_μB": 0.0, "cell's_moment_μB": 0.4, "atoms_near": "N 0.59 -0.95 -1.68; N -0.15 2.01 -0.05; N 1.19 -1.36 0.99; N -0.26 0.16 2.47; Ti -0.57 -1.72 1.82; Ti 2.44 -0.80 -0.40; Ti -0.86 1.71 -1.86; N 2.62 1.08 -0.88; Ti -1.96 -2.26 -1.10; Ti 1.96 -0.33 2.52; Ti 1.67 0.51 -2.73; Ti 1.16 3.01 0.95; N 1.93 1.74 2.15; N -2.74 1.88 -0.86; Ti -1.69 3.03 0.61; N -3.43 -0.91 -0.43; Ti -0.72 -0.80 -3.41"}, "moving_most_across_the_top": "N, 2.0 Å from the guest", "at_the_end": {"neighbours": {"N": {"count": 4, "shortest_Å": 2.02, "mean_Å": 2.22}, "Ti": {"count": 10, "shortest_Å": 2.42, "mean_Å": 2.97}}, "charge_e": 0.45, "volume_Å³": 18.7, "moment_μB": 0.0}, "jump_Å": 2.51, "neighbours_left_behind": 11, "other_atoms_that_moved_over_1_Å": ["Ti 1.1"], "band": [[0.0, 0.0], [0.1, 0.18], [0.5, 0.4], [0.9, 1.13], [1.2, 1.95], [1.6, 1.66], [1.9, 1.63], [2.1, 1.51], [2.1, 1.47], [2.3, 1.62], [2.5, 1.12]], "other_bands'_tops_eV": ["2.02", "2.08", "2.50", "2.40 (unfinished)", "2.49 (unfinished)", "2.52 (unfinished)"], "moved_with_spin": false, "rise_in_the_cell's_pressure_from_start_to_top_GPa": 0.98}}], "run_times": ["a search for paths on the learned potential PET-MAD-S 1.6 (121 atoms): 6,575 s on 16 vCPUs (AMD EPYC).", "r²SCAN relaxations and elastic bands in our DFT code, for a guest in a void, 8 runs (121 atoms): 40 to 187 s each on one H200.", "searches for saddles and their ends with a learned potential, and not DFT, 5 runs (121 atoms): 100 to 244 s each on one shared H100.", "searches for lower electronic states, and single points in r²SCAN, PBEsol and RPBE, in our DFT code, 6 runs (120 to 121 atoms): 33 to 118 s each on one H200.", "r²SCAN relaxations and elastic bands in our DFT code, for a guest in a void, 3 runs (121 atoms): 51 to 113 s each on one H100.", "a search for paths on the learned potential PET-MAD-S 1.6 (121 atoms): 2,059 s on 4 vCPUs (AMD EPYC 9755).", "searches for lower electronic states, and single points in r²SCAN, PBEsol and RPBE, in our DFT code (121 atoms): 147 s on one H100.", "r²SCAN relaxation of an element's crystal in our DFT code (1 atoms): 9 s on 8 vCPUs (AMD EPYC).", "PBEsol relaxation of an element's crystal in our DFT code (1 atoms): 7 s on 8 vCPUs (AMD EPYC).", "RPBE relaxation of an element's crystal in our DFT code (1 atoms): 8 s on 8 vCPUs (AMD EPYC)."]}